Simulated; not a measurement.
{"formula": "BaNiO3", "space_group": "P6_3/mmc", "property": "point defect", "of": {"defect": "C on O's site"}, "method": {"name": "r²SCAN supercell at one k-point, searched from several starting structures in PBEsol, relaxed in VASP, given its energies by single points in our DFT code, corrected for its size, and set against HSE06's band edges", "program": "VASP 6.6.1 for the supercells' structures, with our DFT code for their energies, our DFT code for the band edges and the permittivity, and pydefect 0.10.1 for the correction", "known_error": "Twenty-four acceptors' levels were 0.26 eV from measured ones on average, and mostly too deep; formation energies were 0.5 eV off for Schottky and Frenkel pairs, nearly all in halides, and a like calculation of neutral oxygen vacancies was 0.8 eV off. All those tests but the oxygen vacancies' had VASP's energies for the supercells, and not our DFT code's. The cells weren't relaxed again in our DFT code, which would usually change the energies only slightly."}, "notes": ["Charges from +2 to −2 were calculated, in a supercell of 60 atoms whose images lie 9.6 Å apart. There, at one mean-value k-point, away from Γ, VASP relaxed eleven defect structures with PBEsol, and then, with r²SCAN, the best at each charge that the defect held. A relaxation stops, often at its first step in the second functional, once it is predicted to gain under 4 meV more in the first or 8 meV in the second, and that gain is counted. One that runs out of steps may have up to 50 meV left. The size correction (after Kumagai and Oba) uses a static permittivity of 12 to 103 by axis.", "O₂ is taken as no richer than at 1000 K and 1 bar, and all else is at 0 K.", "The remaining notes are on the crystal's structure and ground state.", "The gap in r²SCAN is typically 20 to 30% too narrow, by our tests."], "caution": "Some of these results are doubtful; see the notes after them.", "structure": {"cell": {"a": 5.65, "c": 4.779}, "sites": [["Ba", "2c", "1/3", "2/3", 0.25], ["Ni", "2a", 0, 0, 0], ["O", "6h", 0.8533, 0.7066, 0.25]], "relaxed_in": "r²SCAN", "starting_structure": "a measured one from the Crystallography Open Database"}, "values": {"host_band_gap_eV": 3.25, "stable_charges": null, "transition_levels": [{"charges": "+1/0", "above_valence_band_eV": null, "below_conduction_band_eV": null}], "formation_energy_with_fermi_level_at_valence_band_top_eV": {"+2": 4.32, "+1": 3.32, "0": null}, "formation_energy_with_fermi_level_in_mid_gap_eV": 4.95, "growth_for_these_energies": {"favours_the_defect": "most", "chemical_potentials_from_elements_at_0_K_eV": {"C": -3.26, "O": -1.54}, "in_equilibrium_with": ["solid NiO from the Materials Project", "solid BaCO₃ from the Materials Project", "solid BaNiO₂ from the Materials Project"]}, "unpaired_electrons": {"+1": 1}}, "ground_state": {"method": "r²SCAN", "program": "our DFT code", "energy_above_hull_meV_per_atom": 0, "magnetic_order": "none"}, "notes_on_the_results": {"notes": ["Aligned by the mean electrostatic potential, HSE06's valence-band top lies 1.19 eV below r²SCAN's, and its conduction-band bottom 0.45 eV above r²SCAN's, whose gap is 1.61 eV with the supercell's settings. Unless it is said below, a deep level stays put while those edges move, so its depth changes by that edge's shift.", "The formation energies and levels are from single points in our DFT code with r²SCAN, at the same k-point, on the structures that VASP relaxed: the perfect cell's and the defect's at charges of +2, +1, 0 and −1. The elements' energies are our DFT code's too, as the chemical potentials are. The structures, the spins and the orbitals that decide which states count are VASP's. So are r²SCAN's own gap and band edges above.", "The level (+1/0) isn't given: a further electron may well be held like the one before it, but this method can't show how deeply.", "At a charge of −1, with one unpaired electron and 71% of the atoms' spin on one Ni, it has 1 O at 1.36 Å and 2 Ni at 1.85 Å, where O had 2 Ni at 1.87 Å, and lies 0.8 Å off the site, and one O atom has moved 0.8 Å towards the defect's site. At a charge of +1, with one unpaired electron and 80% of the atoms' spin on two Ni and two O, it has 1 O at 1.19 Å and 2 Ni at 1.79 Å, where O had 2 Ni at 1.87 Å, and lies 2.3 Å off the site, and one O atom has moved 1.0 Å away from the defect's site.", "These further numbers aren't settled. By r²SCAN's own states, at +2, +1, 0 and −1, (+1/0) lies 0.51 eV inside the conduction band.", "At a charge of −1, but for the move of the conduction-band bottom to HSE06's, electrons are bound hardly more deeply than in the perfect crystal, if at all, and may lie on the host. So that charge isn't counted. Whether a charge more negative than 0 is stable isn't known, since that turns on an energy that this method can't give.", "These numbers aren't settled, and are only for information. The charges that came out stable are +1 and −1. With the Fermi level at the valence-band top, the formation energy came out at 6.54 eV or less at a charge of 0 and 9.52 eV at −1. A bound isn't a run's energy, but that of the next charge with a weakly bound carrier added. Counted from the valence-band top, the runs put the level (+1/−1) at 3.10 eV.", "At a charge of +1 it has moved so far that it is really an interstitial beside a vacancy. Only the nearest neighbours are listed, so longer bonds may be left out. The host's Ni may turn high-spin beside a defect, which wasn't sought, so lower states may have been missed. In such a compound of Ni, HSE06's gap may be too wide as well as too narrow, and the levels' depths err with it. The edges' error also passes into the formation energies of charged states, and of those with a shallow or localised carrier."]}, "run_times": {"this_property": ["Our DFT code, r²SCAN single point, 6 runs: from 6 s (10 atoms, 80 k-points) to 87 s (60 atoms, 1 k-point, spin-polarised, charged cell) on 4 vCPUs, summing to 4.6 min.", "Our DFT code, HSE06 single point with band energies (10 atoms, 80 k-points, bands at 2 k-points): 32 s on 16 vCPUs (AMD EPYC).", "Our DFT code, r²SCAN single point with band energies (10 atoms, 150 k-points, bands at 4 k-points): 6 s on 4 vCPUs (AMD EPYC).", "Our DFT code, r²SCAN DFPT Γ-point phonons, permittivity and Born charges with their ground state (10 atoms, 150 k-points, further k-points of its own for the field's response): 18 s on 16 vCPUs (AMD EPYC).", "Our DFT code, r²SCAN DFPT Γ-point phonons with their ground state (10 atoms, 576 k-points): 37 s on 16 vCPUs (AMD EPYC).", "pydefect, finite-size charge corrections, 11 runs: 2 to 3 s each on 4 vCPUs (AMD EPYC), summing to 29 s.", "Its runs, timed or not, include those on the perfect crystal, and any on an element, but not those behind its hull of competing phases."]}}